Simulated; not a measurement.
{"formula": "Ni2P2O7", "space_group": "P2_1/c", "property": "orbital make-up of the electronic states", "method": {"name": "r²SCAN+U (U = 2.4 eV on Ni), with Löwdin's projections of the states", "program": "our DFT code", "known_error": "In our tests on eleven compounds of Cr to Ni, VASP's U, which acts on other orbitals than our DFT code's, gave the d states 1 to 9 points more of the valence edge, in one made the lowest empty state another band's, and moved the d states' centre up by up to 0.4 eV and the anion's p down by up to 0.6 in the five where those were compared, while another choice of orbitals often changes a share by 10 to 60% of itself."}, "notes": ["Our DFT code projects the states on free atoms' orbitals, made orthogonal by Löwdin's method, and our own script averages over energy, so counts and shares are approximate.", "A shell's centre is the mean energy of the middle 80% of its filled states, over all its element's atoms, and its marks are the means around their 10% and 90% points. Its count includes its share of the bonds, so a formally empty shell has one too.", "What a shell has below the lowest energy that is counted, as in the 2s bands of N, O and F, is left out, so its count can be short.", "Energies are from the valence-band top, and states are counted down to −12 eV. A shell may have gaps between its marks, so its centre is a mean and needn't be a level. Weight in a distant band can pull a mark far out, and the centre too.", "The U lowers the filled states of the shell that it acts on and raises the empty ones, so these figures depend on its size.", "The shares of the highest filled and the lowest empty state are means over any states that are degenerate with them. Those within 0.3 eV can differ, since a flatter band nearby can outweigh that state.", "The rest of the states lies in shells that aren't named, such as most elements' outer s, or in no orbital, as between the atoms. Most metals' empty p shells aren't projected on, so their neighbours' counts and shares take in part of that weight.", "The remaining notes are on the crystal's structure and ground state.", "In our tests on oxides of divalent Mn or Ni, the gap in r²SCAN with a U was mostly too narrow, by up to 1.8 eV.", "r²SCAN+U can choose the wrong magnetic order, or give one to a crystal that really has none."], "caution": "The crystal's structure or ground state is in some doubt; see the notes after the results.", "structure": {"cell": {"a": 6.947, "b": 8.281, "c": 8.991, "beta": 113.72}, "sites": [["Ni", "4e", 0.1937, 0.0589, 0.322], ["Ni", "4e", 0.2696, 0.0744, 0.8911], ["P", "4e", 0.0297, 0.7251, 0.9659], ["P", "4e", 0.4395, 0.7294, 0.2563], ["O", "4e", 0.0243, 0.0883, 0.6581], ["O", "4e", 0.0523, 0.6116, 0.396], ["O", "4e", 0.1217, 0.2357, 0.4495], ["O", "4e", 0.2499, 0.6666, 0.0956], ["O", "4e", 0.3784, 0.2383, 0.2981], ["O", "4e", 0.3824, 0.6122, 0.8073], ["O", "4e", 0.4766, 0.5942, 0.3802]], "relaxed_in": "r²SCAN+U (U = 2.4 eV on Ni)", "starting_structure": "a calculated one from the Materials Project"}, "values": {"filled_shells": {"Ni 3d": {"electrons_per_atom": 8.2, "centre_eV": -2.46, "lower_mark_eV": -5.2, "upper_mark_eV": -0.8}, "P 3p": {"electrons_per_atom": 1.1, "centre_eV": -5.83, "lower_mark_eV": -9.4, "upper_mark_eV": -2.3}, "O 2p": {"electrons_per_atom": 5.1, "centre_eV": -3.43, "lower_mark_eV": -7.3, "upper_mark_eV": -0.7}}, "shares_within_0.3_eV_of_the_valence_band_top_percent": {"O 2p": 74, "Ni 3d": 24, "the rest": 2}, "shares_within_0.3_eV_of_the_conduction_band_bottom_percent": {"Ni 3d": 88, "O 2p": 6, "P 3p": 1, "the rest": 5}, "shares_of_the_highest_filled_state_percent": {"O 2p": 75, "Ni 3d": 23, "the rest": 2}, "shares_of_the_lowest_empty_state_percent": {"Ni 3d": 87, "O 2p": 5, "P 3p": 2, "the rest": 6}, "other_spins_edge_below_the_valence_band_top_eV": 0.05, "other_spins_edge_above_the_conduction_band_bottom_eV": 0.05, "top_and_bottom_have_opposite_spins": true}, "ground_state": {"method": "r²SCAN+U", "program": "our DFT code", "energy_above_hull_meV_per_atom": 0, "magnetic_order": "ferrimagnetic", "kind_of_order_is_decided_in_this_method": false}, "notes_on_the_results": {"notes": ["The remaining notes are on the crystal's structure and ground state.", "The magnetic order is undecided, since the lowest states are too close to rank with confidence."]}, "run_times": {"this_property": ["Our DFT code, r²SCAN+U single point with density of states (44 atoms, 36 k-points, 441-point k-mesh for the density of states, spin-polarised): 13 min on 16 vCPUs (AMD EPYC)."]}}